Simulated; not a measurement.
{"formula": "SrYb(CN2)Cl2", "space_group": "Cm", "property": "refractive index and optical absorption", "method": {"name": "r²SCAN by independent particles, moved to HSE06's gap, without excitons, local fields, phonons or spin–orbit coupling", "program": "dft", "known_error": "We have no test on compounds of ytterbium, and in our tests on 54 other crystals with direct gaps over 1.2 eV, it missed the refractive index measured below the gap by 3% on average."}, "notes": ["The onsets share the error of HSE06's gap. In our tests on two compounds of divalent ytterbium, HSE06's gap without spin–orbit coupling was 0.3 and 0.85 eV narrower than the measured one.", "HSE06 puts ytterbium's filled 4f levels too high, so a gap that starts from them is too narrow, and far too narrow with the coupling.", "The remaining notes are on the crystal's structure and ground state.", "r²SCAN binds trivalent Yb too weakly, by about 0.6 eV for each Yb atom beyond its usual error, and divalent YbCl₂ by 0.4, in our tests against measurement.", "r²SCAN puts ytterbium's filled 4f states too high, so the real gap may be much wider than r²SCAN's.", "With spin–orbit coupling a gap in r²SCAN is usually too narrow, so it needn't be nearer the real one than the gap without."], "caution": "Some of these results are doubtful; see the notes after them.", "structure": {"cell": {"a": 9.501, "b": 4.101, "c": 7.108, "beta": 98.28}, "sites": [["Sr", "2a", 0, 0, 0], ["Yb", "2a", 0.3675, 0, 0.5423], ["C", "2a", 0.6816, 0, 0.7556], ["N", "2a", 0.5645, 0, 0.8098], ["N", "2a", 0.7986, 0, 0.7005], ["Cl", "2a", 0.0551, 0, 0.4266], ["Cl", "2a", 0.3114, 0, 0.1336]], "relaxed_in": "r²SCAN", "starting_structure": "a calculated one from the Open Quantum Materials Database"}, "values": {"refractive_index_at_long_wavelengths": 1.84, "electronic_permittivity": 3.4, "refractive_index_at_589_nm": 1.9, "refractive_index_at_589_nm_by_polarisation": {"at 25° from c": 1.81, "along b": 1.82, "at 17° from a": 2.06}, "birefringence_at_long_wavelengths": 0.226, "birefringence_at_589_nm": 0.245, "abbe_number": 16, "onset_of_direct_absorption_at_1_per_μm_eV": 3.28, "onset_above_band_gap_eV": 0.31, "onset_of_direct_absorption_at_10_per_μm_eV": 3.38, "direct_absorption_at_589_nm_per_μm": 0, "efficiency_of_an_ideal_solar_cell_0.5_μm_thick_by_direct_absorption_percent": 2.4}, "ground_state": {"method": "r²SCAN", "program": "dft", "energy_above_hull_meV_per_atom": 24, "magnetic_order": "none"}, "notes_on_the_results": {"notes": ["The shift to HSE06's gap, of 2.04 eV, is probably set by d or f levels. It would then be false for the other transitions, and this spectrum far from the real one.", "Every transition is moved up by 2.04 eV, which makes the least direct gap 3.03 eV, as in HSE06. The band gap in HSE06 is 2.97 eV, and without phonons nothing is absorbed between the two.", "The transition across r²SCAN's least direct gap, at Γ, is weak: its Kane energy 2|p|²/m is 0.01 eV, as a mean over polarisations. That is summed over the 6 transitions within about 0.03 eV of the lowest. No transition at that point up to 3.0 eV higher has a mean Kane energy of 1 eV.", "The polarisations' onsets lie close together: their spread, from where one reaches 1 per μm to where all do, is 0.04 eV.", "Up to 10 eV, the mean ε₂, smoothed by 0.1 eV, has peaks of 2.1 at 3.5 eV, 1.4 at 4.1 eV and 2.9 at 8.1 eV.", "Sunlight (AM1.5G) offers 2.0 mA/cm² above the band gap of 2.97 eV, of which a film 500 nm thick on a mirror, with no reflection at its front, absorbs 1.0 by direct transitions. With only the radiative loss of a perfect absorber with that gap, a film's efficiency would be 2.4%. That is as uncertain as the absorption near the edge.", "The shift exceeds the gap that it corrects, so the strength of the absorption near the edge is uncertain. Local fields, which are strong in a molecule or a molecular ion, would lower the index most along its bonds, and can halve the birefringence. r²SCAN misplaces the f levels of Yb, so the transitions from or to them are unreliable.", "Spin–orbit coupling, which is left out, narrows the least direct gap by 0.62 eV, and may move the onsets by as much. The Abbe number would be lower, with the edge so near to blue light. A solar cell's efficiency could be far from this one."]}, "run_times": {"this_property": ["HSE06 single point with band energies (7 atoms, 108 k-points, bands at 6 k-points): 53 s on 16 vCPUs (AMD EPYC).", "r²SCAN single point with independent-particle optics (7 atoms, 240 k-points, 69 bands, k·p interpolation between the k-points): 1.7 min on 4 vCPUs (Intel Xeon).", "r²SCAN single point with independent-particle optics (7 atoms, 240 k-points, 1 k-point for the optics, 21 empty bands): 56 s on 4 vCPUs (Intel Xeon).", "Together these used 25 vCPU-minutes."]}}